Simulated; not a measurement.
{"formula": "BaSr3Zr4O12", "space_group": "Pm", "property": "relaxed structure and formation energy", "method": {"name": "r²SCAN", "program": "dft", "known_error": "On oxides and halides in our tests, it missed measured formation enthalpies by 0.07 eV per atom and volumes by 1% on average. Its competing phases and elements may have used one too. Put on one zero, their energies agreed within 0.13 meV per atom in nine of ten, but about one magnetic run in fifty ended in another state."}, "notes": ["A learned potential took the relaxation's first steps, and DFT finished it. No distortion of lower symmetry was looked for, except any that an order of spins or orbitals brings, so the crystal may be unstable against one.", "The hull is built from a list of measured and predicted phases of these elements, in the same method. Most of those were relaxed by a learned potential and then loosely by DFT, which in a few left the potential's cell as it was.", "In our tests the cohesive energies of 22 transition metals missed by 0.4 eV per atom on average, and a compound carries its elements' errors in proportion.", "A label such as Sr1 counts that element's sites, in the structure's order.", "The formation energy is relative to bcc Ba, fcc Sr (ferromagnetic in r²SCAN, unlike the real metal; the moments lower that metal by about 8 meV per Sr atom), ω-Zr (lower in r²SCAN than its usual form) and O₂ molecules.", "Our list of phases has no other structure of this formula, so none was compared.", "The relaxed crystal is itself among the listed phases, one from the Materials Project.", "The gap in r²SCAN is typically 20 to 30% too narrow, by our tests."], "caution": "Some of these results are doubtful; see the notes after them.", "values": {"formation_energy_eV_per_atom": -3.584, "energy_above_hull_meV_per_atom": 9, "cohesive_energy_eV_per_atom": 6.8, "band_gap_eV": 4.12, "density_g_per_cm3": 5.62, "volume_Å3_per_atom": 14.15, "magnetic_order": "none", "dimensions_of_bonding": 3, "is_polar": true, "nearest_neighbours_Å": {"Zr–O": 2.08, "Sr–O": 2.54, "Ba–O": 2.68}, "neighbours": {"Ba": "10 O at 2.68 to 3.18 Å [2 more O at 3.36 Å]", "Sr1": "10 O at 2.56 to 3.29 Å [2 more O at 3.40 Å]", "Sr2": "12 O at 2.54 to 3.31 Å [distorted SrO₁₂ cuboctahedron]", "Sr3": "9 O at 2.55 to 3.15 Å [1 more O at 3.33 Å]", "Zr1 and Zr2": "6 O at 2.08 to 2.12 Å [ZrO₆ octahedron, angles 87 to 94°]", "O1": "2 Zr at 2.11 Å (163° apart), 2 Sr at 2.66 and 3.23 Å and 2 Ba at 2.68 and 3.18 Å", "O2": "2 Zr at 2.12 Å (158° apart), 1 Sr at 2.56 Å and 2 Ba at 2.91 and 3.01 Å", "O3": "2 Zr at 2.08 Å (158° apart) and 3 Sr (1 at 2.54, 1 at 2.77 and 1 at 3.15 Å)", "O4": "2 Zr at 2.09 Å (155° apart) and 4 Sr (2 at 2.55 to 2.68 and 2 at 3.24 to 3.33 Å)", "O5": "2 Zr at 2.09 and 2.11 Å (165° apart), 1 Ba at 2.68 Å and 3 Sr (1 at 2.85, 1 at 2.86 and 1 at 3.25 Å)", "O6": "2 Zr at 2.10 and 2.11 Å (156° apart), 2 Sr at 2.57 and 2.93 Å and 1 Ba at 2.89 Å", "O7": "2 Zr at 2.11 Å (160° apart) and 3 Sr (1 at 2.60, 1 at 2.75 and 1 at 3.00 Å)", "O8": "2 Zr at 2.09 and 2.11 Å (160° apart), 2 Sr at 2.61 and 2.84 Å and 1 Ba at 2.96 Å"}, "shortest_distances_of_other_pairs_Å": {"Sr–Zr": 3.45, "Ba–Zr": 3.53}, "lowest_mixture_of_other_formulas": [{"formula": "SrZrO3", "space_group": "Pnma", "share_of_atoms": 0.75, "formation_energy_eV_per_atom": -3.592, "structure_is_from": "the Materials Project"}, {"formula": "BaZrO3", "space_group": "Pm-3m", "share_of_atoms": 0.25, "formation_energy_eV_per_atom": -3.596, "structure_is_from": "the Materials Project"}], "energy_above_that_mixture_meV_per_atom": 9}, "structure": {"cell": {"a": 5.845, "b": 8.259, "c": 5.862, "beta": 90.18}, "sites": [["Ba", "1a", 0.0002, 0, 0.0014], ["Sr", "1a", 0.4896, 0, 0.4873], ["Sr", "1b", 0.4981, 0.5, 0.5337], ["Sr", "1b", 0.9905, 0.5, 0.0411], ["Zr", "2c", 0.4952, 0.2531, 0.0117], ["Zr", "2c", 0.9963, 0.2524, 0.5154], ["O", "1a", 0.5437, 0, 0.0366], ["O", "1a", 0.9279, 0, 0.5099], ["O", "1b", 0.064, 0.5, 0.5087], ["O", "1b", 0.4231, 0.5, 0.9853], ["O", "2c", 0.2226, 0.2294, 0.2386], ["O", "2c", 0.2803, 0.2126, 0.7285], ["O", "2c", 0.7212, 0.2909, 0.2878], ["O", "2c", 0.7764, 0.2862, 0.7926]], "relaxed_in": "r²SCAN", "before_relaxation": {"source": "a calculated one from the Materials Project", "space_group": "Pm", "cell": {"a": 5.911, "b": 8.353, "c": 5.937, "beta": 90.01}, "sites": [["Ba", "1a", 0, 0, 0], ["Sr", "1a", 0.4876, 0, 0.4863], ["Sr", "1b", 0.4984, 0.5, 0.5339], ["Sr", "1b", 0.99, 0.5, 0.0428], ["Zr", "2c", 0.4951, 0.2531, 0.0114], ["Zr", "2c", 0.9964, 0.2525, 0.5154], ["O", "1a", 0.5492, 0, 0.0318], ["O", "1a", 0.9219, 0, 0.5154], ["O", "1b", 0.0697, 0.5, 0.5008], ["O", "1b", 0.4175, 0.5, 0.9893], ["O", "2c", 0.2257, 0.2231, 0.2409], ["O", "2c", 0.28, 0.2128, 0.7289], ["O", "2c", 0.7229, 0.2911, 0.2867], ["O", "2c", 0.7764, 0.2903, 0.7922]]}}, "notes_on_the_results": {"notes": ["Through its 10 O, Ba shares faces with 2 Sr and 4 Zr, edges with 4 Sr and 4 Zr, and corners with 4 Ba and 6 Sr. Through its 10 O, Sr1 shares faces with 2 Ba, 2 Sr and 4 Zr, edges with 2 Ba and 4 Zr, and corners with 8 Sr. Through its 12 O, Sr2 shares faces with 5 Sr and 8 Zr, an edge with 1 Sr, and corners with 6 Ba and 4 Sr. Through its 9 O, Sr3 shares faces with 3 Sr and 2 Zr, edges with 2 Ba, 1 Sr and 6 Zr, and corners with 6 Sr. Through its 6 O, Zr1 shares faces with 1 Ba and 3 Sr, edges with 1 Ba and 3 Sr, and corners with 6 Zr (Zr–O–Zr 155 to 165°). Through its 6 O, Zr2 shares faces with 1 Ba and 4 Sr, edges with 1 Ba and 2 Sr, and corners with 6 Zr (Zr–O–Zr 156 to 165°).", "No moments survive from a start with parallel spins.", "Whether the band gap is direct is left open, since the calculated cell is nearly 2 copies of a smaller one, whose bands it folds together."]}, "run_times": {"relaxation_and_ground_state": ["The learned potential PET-MAD, first guess at the structure, which DFT may not use (20 atoms): 14 s on 4 vCPUs (AMD EPYC).", "r²SCAN single point (20 atoms, 36 k-points, spin-polarised): 35 s on 4 vCPUs (AMD EPYC).", "r²SCAN single point (20 atoms, 150 k-points): 40 s on 16 vCPUs (Intel Xeon).", "r²SCAN relaxation (20 atoms, 36 k-points, 5 steps): 18 s on 16 vCPUs (AMD EPYC).", "r²SCAN single point with band energies, 2 runs (20 atoms, 36 k-points): 14 s (bands at 31 k-points) and 24 s (bands at 98 k-points) on 16 vCPUs (AMD EPYC).", "Together these used 29 vCPU-minutes."]}}